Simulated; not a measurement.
{"formula": "NH4In(C2O4)2·2H2O", "space_group": "P6_222", "property": "large polarons", "method": {"name": "r²SCAN+rVV10, by Fröhlich's model and Feynman's solution of it, from the band masses, the Born charges and the vibrations at Γ, with the response to a field in r²SCAN", "program": "dft", "known_error": "In our tests on six simple semiconductors and halides, the electrons' coupling lay within 20% of the value that follows from measurements in five (listed by Devreese, arXiv:cond-mat/0004497) and was half of it in CuCl (whose measured phonon we took from memory), and holes, edges of d or f bands and compounds of Pb, Bi or Po weren't tested."}, "notes": ["Spin–orbit coupling is left out. Where an edge is made of the levels of In, other than s levels, it can change that carrier's mass severalfold, and the other values change with the mass.", "Masses are in electron masses, at the polar phonons' energy from each band edge, and α is the Fröhlich coupling. The model leaves out short-range forces, which can trap a carrier whatever its α.", "The remaining notes are on the crystal's structure and ground state.", "The gap in r²SCAN+rVV10 is typically 20 to 30% too narrow, by our tests."], "caution": "Some of these results are doubtful; see the notes after them.", "structure": {"cell": {"a": 8.958, "c": 11.408}, "sites": [["N", "3a", 0, 0, 0], ["H", "12k", 0.026, 0.1038, 0.281], ["H", "12k", 0.0997, 0.3585, 0.1787], ["In", "3c", 0.5, 0, 0], ["C", "6j", 0.2103, 0.4206, 0.5], ["C", "6j", 0.3099, 0.6198, 0.5], ["O", "6h", 0.2445, 0, 0.5], ["O", "12k", 0.0772, 0.3454, 0.5614], ["O", "12k", 0.2435, 0.5516, 0.7769]], "relaxed_in": "r²SCAN+rVV10", "starting_structure": "a calculated one from the Materials Project"}, "values": {"electron_frohlich_coupling": 16.9, "electron_polaron_binding_meV": null, "electron_polaron_mass_m_e": null, "hole_frohlich_coupling": 20.3, "hole_polaron_binding_meV": null, "hole_polaron_mass_m_e": null, "mean_longitudinal_polar_phonon_meV": 37}, "ground_state": {"method": "r²SCAN+rVV10", "program": "dft", "energy_above_hull_meV_per_atom": 42, "magnetic_order": "none"}, "notes_on_the_results": {"notes": ["ε∞ is 2.30 and ε₀ is too large to be sure of, and 1/ε∞ − 1/ε₀, as a mean over directions, is 0.274. The longitudinal polar modes that screen most lie between 13 and 210 meV. One mean stands for them only roughly.", "Electrons, at Γ: the conductivity mass is 9.9, and α uses ⟨√m⟩² = 8.3. Summed over the polar modes, α is 16.88, and with a mean phonon of 37 meV the length √(ħ/2mω) is 3.5 Å. The polaron is bound by 1240 meV, and its mass is 14000. The polaron's binding and mass count as no value, since so strongly coupled a carrier may well trap itself and hop, which a large polaron's model doesn't describe.", "Holes, at L: the conductivity mass is 12, and α uses ⟨√m⟩² = 11. Summed over the polar modes, α is 20.30, and with a mean phonon of 37 meV the length √(ħ/2mω) is 3.1 Å. The polaron is bound by 1710 meV, and its mass is 57000. With the band's anisotropy, the coupling adds to the polaron's mass, to first order, as α = 27.30 would in a round band. By direction and band, the masses run from about 2.6 to 66 or more, so one mass stands for them only roughly. The polaron's binding and mass count as no value, since so strongly coupled a carrier may well trap itself and hop, which a large polaron's model doesn't describe.", "Each band within 0.12 eV of an edge is calculated out to 0.4 Å⁻¹ from it, and interpolated smoothly between the calculated directions. The conductivity mass is from the carriers' mean squared speed in those bands, by Boltzmann's weights. Their kT is set to two fifths of the phonons' energy, so that a parabolic band's current would be carried at that energy.", "For the coupling and the range of masses, a band is taken as a parabola in each direction, which understates α and the polaron's mass where it flattens further out. Where it doesn't reach the phonons' energy, the parabola is fitted where it comes nearest to that, and is rough. In the coupling, a split-off band counts by its Boltzmann factor at 300 K, or is left out if it's over 0.04 eV away and flat in some direction. A polaron's mass is the conductivity mass times the factor that Feynman's whole solution gives for the ellipsoid that best fits its band.", "The lowest vibration at Γ, at 34 cm⁻¹, is too near zero to tell whether the crystal would distort."]}, "run_times": {"this_property": ["r²SCAN+rVV10 finite-difference Γ-point phonons with their ground state (72 atoms, 18 k-points): 12 min on 16 vCPUs (Intel Xeon).", "r²SCAN DFPT permittivity and Born charges with their ground state (72 atoms, 18 k-points, further k-points of its own for the field's response): 48 s on 16 vCPUs (Intel Xeon).", "r²SCAN+rVV10 single point with band energies, 2 runs (72 atoms, 18 k-points): 67 s (bands at 49 k-points) and 1.8 min (bands at 42 k-points) on 16 vCPUs (Intel Xeon).", "Together these used 4.2 vCPU-hours."]}}